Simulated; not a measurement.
{"formula": "TaVIr2Ge2", "space_group": "Pm", "property": "relaxed structure and formation energy", "method": {"name": "r²SCAN", "program": "dft", "known_error": "On alloys and other crystals with few anions or none in our tests, it missed measured formation enthalpies by 0.05 eV per atom and volumes by 1.5% on average. Its competing phases and elements may have used any of our builds. Put on one zero, their energies agreed within 0.13 meV per atom in nine of ten, but about one magnetic run in fifty ended in another state."}, "notes": ["A learned potential took the relaxation's first steps, and DFT finished it. No distortion of lower symmetry was looked for, except any that an order of spins or orbitals brings, so the crystal may be unstable against one.", "The values with spin–orbit coupling rest on a further run, with no atom moved. All the others leave it out.", "The hull is built from a list of measured and predicted phases of these elements, in the same method. Most of those were relaxed by a learned potential and then loosely by DFT, which in a few left the potential's cell as it was.", "In our tests the cohesive energies of 22 transition metals missed by 0.4 eV per atom on average, and a compound carries its elements' errors in proportion.", "A label such as Ta1 counts that element's sites, in the structure's order.", "Our list of phases has no other structure of this formula, so none was compared.", "In an intermetallic compound, boride, carbide or silicide of a transition metal, the gap in r²SCAN can be too wide as well as too narrow."], "caution": "Some of these results are doubtful; see the notes after them.", "structure": {"cell": {"a": 8.334, "b": 4.172, "c": 12.498, "beta": 109.47}, "sites": [["Ta", "1a", 0, 0, 0], ["Ta", "1a", 0.2452, 0, 0.4964], ["Ta", "1a", 0.4964, 0, 0.999], ["Ta", "1b", 0.6228, 0.5, 0.7462], ["V", "1a", 0.7473, 0, 0.4948], ["V", "1b", 0.1193, 0.5, 0.7448], ["V", "1b", 0.3747, 0.5, 0.25], ["V", "1b", 0.8715, 0.5, 0.2489], ["Ir", "1a", 0.1813, 0, 0.8684], ["Ir", "1a", 0.4389, 0, 0.372], ["Ir", "1a", 0.6865, 0, 0.8736], ["Ir", "1a", 0.9288, 0, 0.3699], ["Ir", "1b", 0.0645, 0.5, 0.129], ["Ir", "1b", 0.3046, 0.5, 0.6234], ["Ir", "1b", 0.5606, 0.5, 0.1274], ["Ir", "1b", 0.8116, 0.5, 0.6178], ["Ge", "1a", 0.1246, 0, 0.2508], ["Ge", "1a", 0.3701, 0, 0.7476], ["Ge", "1a", 0.6217, 0, 0.2486], ["Ge", "1a", 0.8723, 0, 0.7425], ["Ge", "1b", 0.2465, 0.5, 0.9974], ["Ge", "1b", 0.499, 0.5, 0.4959], ["Ge", "1b", 0.7504, 0.5, 0.0027], ["Ge", "1b", 0.9927, 0.5, 0.4933]], "relaxed_in": "r²SCAN", "before_relaxation": {"source": "a calculated one from the Open Quantum Materials Database", "space_group": "Pm", "cell": {"a": 8.382, "b": 4.194, "c": 12.569, "beta": 109.47}, "sites": [["Ta", "1a", 0, 0, 0], ["Ta", "1a", 0.2458, 0, 0.4964], ["Ta", "1a", 0.4971, 0, 0.9994], ["Ta", "1b", 0.6228, 0.5, 0.7461], ["V", "1a", 0.7477, 0, 0.4956], ["V", "1b", 0.1202, 0.5, 0.7455], ["V", "1b", 0.3746, 0.5, 0.2499], ["V", "1b", 0.8723, 0.5, 0.2494], ["Ir", "1a", 0.1822, 0, 0.8692], ["Ir", "1a", 0.4388, 0, 0.372], ["Ir", "1a", 0.6864, 0, 0.8735], ["Ir", "1a", 0.9297, 0, 0.3706], ["Ir", "1b", 0.0644, 0.5, 0.1289], ["Ir", "1b", 0.3052, 0.5, 0.6233], ["Ir", "1b", 0.5612, 0.5, 0.1278], ["Ir", "1b", 0.8121, 0.5, 0.6187], ["Ge", "1a", 0.1244, 0, 0.2508], ["Ge", "1a", 0.3697, 0, 0.7477], ["Ge", "1a", 0.6228, 0, 0.2495], ["Ge", "1a", 0.8734, 0, 0.7429], ["Ge", "1b", 0.2472, 0.5, 0.9979], ["Ge", "1b", 0.5, 0.5, 0.4956], ["Ge", "1b", 0.7505, 0.5, 0.0029], ["Ge", "1b", 0.9927, 0.5, 0.494]]}}, "values": {"formation_energy_eV_per_atom": -0.62, "energy_above_hull_meV_per_atom": 12, "cohesive_energy_eV_per_atom": 6.39, "band_gap_eV": 0.6, "gap_is_direct": false, "least_direct_gap_eV": 0.79, "density_g_per_cm3": 12.35, "volume_Å3_per_atom": 17.07, "magnetic_order": "none", "formation_energy_with_spin_orbit_eV_per_atom": -0.62, "band_gap_with_spin_orbit_eV": 0.58, "least_direct_gap_with_spin_orbit_eV": 0.78, "dimensions_of_bonding": 3, "is_polar": true, "nearest_neighbours_Å": {"Ir–Ge": 2.5, "V–Ir": 2.5, "Ta–Ir": 2.56}, "neighbours": {"Ta1, Ta2, Ta3 and Ta4": "4 Ir at 2.56 to 2.59 Å and 6 Ge at 2.89 to 3.03 Å", "V1, V2, V3 and V4": "4 Ir at 2.50 to 2.54 Å and 6 Ge at 2.88 to 2.98 Å", "Ir1, Ir5 and Ir7": "4 Ge at 2.52 to 2.58 Å, 2 V at 2.52 to 2.54 Å and 2 Ta at 2.58 to 2.59 Å", "Ir2, Ir4 and Ir8": "4 Ge at 2.50 to 2.55 Å, 3 V at 2.51 to 2.54 Å and 1 Ta at 2.58 to 2.59 Å", "Ir3": "4 Ta (1 at 2.56 and 3 at 2.57 Å) and 4 Ge (3 at 2.58 and 1 at 2.60 Å)", "Ir6": "1 V at 2.50 Å, 4 Ge (2 at 2.55, 1 at 2.57 and 1 at 2.62 Å) and 3 Ta (2 at 2.57 and 1 at 2.58 Å)", "Ge1 and Ge8": "4 Ir at 2.50 to 2.57 Å, 2 Ta at 2.89 to 2.96 Å and 4 V at 2.88 to 2.96 Å", "Ge2": "4 Ir (1 at 2.52, 2 at 2.55 and 1 at 2.58 Å), 2 V at 2.94 Å and 4 Ta (2 at 2.96 and 2 at 2.97 Å)", "Ge3": "4 Ir (2 at 2.50 and 2 at 2.53 Å), 5 V (1 at 2.90, 2 at 2.93 and 2 at 2.95 Å) and 1 Ta at 2.94 Å", "Ge4 and Ge6": "4 Ir at 2.53 to 2.62 Å, 3 V at 2.90 to 2.94 Å and 3 Ta at 2.95 to 3.03 Å", "Ge5": "4 Ir at 2.58 Å, 4 Ta at 2.94 Å and 2 V at 2.98 Å", "Ge7": "4 Ir (1 at 2.56, 1 at 2.57 and 2 at 2.58 Å), 1 V at 2.90 Å and 5 Ta (2 at 2.95, 2 at 2.96 and 1 at 3.02 Å)"}, "lowest_mixture_of_other_formulas": [{"formula": "TaIrGe", "space_group": "F-43m", "share_of_atoms": 0.5, "formation_energy_eV_per_atom": -0.703, "structure_is_from": "Alexandria"}, {"formula": "VIrGe", "space_group": "F-43m", "share_of_atoms": 0.5, "formation_energy_eV_per_atom": -0.561, "structure_is_from": "Alexandria"}], "energy_above_that_mixture_meV_per_atom": 12}, "notes_on_the_results": {"notes": ["With a gap as narrow as this crystal's, r²SCAN can put the wrong valley lowest, as it does in Ge.", "The formation energy is relative to bcc Ta, bcc V, fcc Ir and diamond Ge.", "No moments survive from a start with parallel spins.", "The band gap is indirect, from the zone-boundary point k = (0, 0.5, 0) to the zone-boundary point k = (0, 0.5, 0.5). At their nearest, the two edges' k-points lie 0.27 Å⁻¹ apart. The least direct gap lies at the zone-boundary point k = (0, 0.5, 0.5). Here k is in the reciprocal axes of the conventional cell."]}, "run_times": {"relaxation_and_ground_state": ["The learned potential PET-OMat, first guess at the structure, which DFT may not use (24 atoms): 9 s on 4 vCPUs (Intel Xeon).", "r²SCAN single point, 2 runs (24 atoms): 34 s (30 k-points) and 80 s (24 k-points, spin-polarised) on 4 vCPUs (AMD EPYC).", "r²SCAN single point, 2 runs (24 atoms): 34 s (120 k-points) and 41 s (144 k-points) on 16 vCPUs (AMD EPYC).", "r²SCAN relaxation (24 atoms, 48 k-points, 5 steps): 26 s on 16 vCPUs (AMD EPYC).", "r²SCAN single point with band energies, 2 runs (24 atoms, 60 k-points): 27 s (bands at 15 k-points) and 54 s (bands at 118 k-points) on 16 vCPUs (AMD EPYC).", "r²SCAN+SOC single point with band energies (24 atoms, 30 k-points, bands at 12 k-points): 56 s on 16 vCPUs (AMD EPYC).", "Together these used 72 vCPU-minutes."]}}